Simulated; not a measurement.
{"material": "amorphous Zr₆₃Zn₃₇ oxide", "nominal_atomic_percent": {"O": 61.98, "Zn": 14.07, "Zr": 23.95}, "how_its_cells_were_made": "The learned potential PET-MAD-S 1.6 cooled 6 melts of about 100 atoms (starting temperature 3400 to 4000 K) at 76 to 89 K/ps, with its pressure corrected to DFT's, to 45% of their starting temperature, and then to 300 K in a few ps. VASP, in r²SCAN+rVV10 without spin, then relaxed each glass's atoms and volume at 0 K. Springs kept the hot anions from pairing. So fast a quench leaves more disorder than a real glass has, and the composition may really crystallise or unmix.", "cell": "Number 6 of 6. One cell's values scatter about the glass's.", "atoms_in_the_cell": {"O": 62, "Zn": 14, "Zr": 24}, "structure": {"method": "A learned potential's quench, last relaxed in r²SCAN+rVV10 by our DFT code.", "cubic_cell_side_angstrom": 10.678, "positions_angstrom": {"O": [[4.52, 5.61, 7.44], [8.08, 5.66, 5.66], [2.65, 4.94, 10.57], [0.93, 1.78, 3.6], [10.4, 2.65, 0.9], [8.62, 1.34, 7.6], [8.53, 0.09, 10.53], [3.13, 10.41, 1.15], [9.23, 7.89, 10.57], [5.52, 6.2, 4.72], [0.33, 10.56, 1.24], [6.69, 0.74, 4.5], [3.47, 0.76, 4.01], [9.66, 6.28, 3.58], [6.8, 6.95, 7.31], [7.63, 7.92, 2.11], [5.41, 3.26, 10.37], [0.49, 0.77, 9.11], [1.35, 9.5, 3.93], [9.1, 10.28, 3.04], [5.96, 10.61, 1.24], [2.43, 3.66, 8.17], [10.07, 3.54, 8.42], [7.41, 3.05, 6.14], [5.31, 3.42, 4.92], [2.51, 2.36, 1.03], [10.51, 5.39, 0.06], [9.36, 6.2, 8.45], [0.14, 4.51, 5.98], [3.84, 8.85, 8.89], [1.76, 7.72, 0.38], [4.73, 8.23, 0.93], [2.65, 4.36, 4.81], [5.01, 3.17, 7.56], [9.18, 2.52, 4.32], [8.08, 9.43, 7.28], [10.52, 7.36, 5.71], [4.79, 6.17, 9.95], [1.24, 5.17, 2.57], [5.51, 2.49, 2.28], [5.63, 0.51, 6.85], [1.51, 6.52, 8.23], [6.06, 0.69, 9.44], [7.94, 2.64, 9.91], [8.06, 8.29, 4.95], [2.39, 6.97, 5.44], [8.03, 2.03, 2.07], [3.31, 0.64, 9.23], [7.18, 4.61, 3.09], [6.36, 8.51, 9.65], [10.61, 8.18, 2.24], [4.77, 8.68, 6.46], [5.46, 9.01, 4.06], [10.2, 10.23, 5.52], [1.97, 9.82, 6.71], [7.17, 4.4, 8.25], [3.07, 7.62, 2.84], [0.41, 1.63, 6.53], [4.48, 5.31, 2.09], [10.42, 8.64, 8.15], [3.03, 1.48, 6.46], [7.5, 5.4, 0.37]], "Zn": [[9.69, 1.73, 9.93], [4.24, 4.49, 3.74], [0.84, 4.76, 7.86], [3.35, 3.5, 6.37], [4.82, 1.49, 5.18], [6.0, 9.01, 2.27], [1.77, 0.8, 0.02], [6.05, 4.48, 1.32], [7.25, 7.27, 0.19], [7.5, 9.96, 9.07], [1.74, 1.88, 8.1], [3.74, 1.52, 2.28], [10.27, 6.26, 1.78], [1.42, 7.95, 6.86]], "Zr": [[10.02, 8.73, 4.2], [6.59, 9.76, 5.59], [7.66, 6.38, 3.79], [6.28, 4.9, 6.45], [1.32, 3.92, 1.02], [4.12, 7.6, 4.66], [9.52, 2.94, 6.33], [5.14, 7.39, 8.3], [7.13, 2.66, 3.88], [6.72, 2.22, 8.11], [8.76, 7.38, 6.93], [1.65, 0.61, 5.02], [3.74, 10.42, 7.48], [8.68, 4.61, 9.61], [1.04, 5.63, 4.64], [1.82, 9.1, 2.02], [4.16, 4.33, 9.18], [10.08, 10.55, 7.46], [6.63, 1.73, 0.65], [9.18, 9.41, 1.18], [0.28, 7.21, 9.62], [3.54, 6.61, 0.93], [4.63, 9.95, 10.46], [9.97, 1.48, 2.59]]}}, "density": {"method": "The volume that VASP's r²SCAN+rVV10 gave after the learned potential's quench.", "known_error": "It was 4% from the measured density (root mean square) in 45 oxide glasses and dense films.", "g_per_cm3": 5.59}, "thermal_conductivity": {"method": "Calculated by the harmonic theory of Allen and Feldman, in r²SCAN+rVV10 without spin, by our plane-wave PAW DFT code. That relaxed the cell's atoms again at its volume, to 0.003 eV/Å, and found its force constants by perturbation theory, at 500 eV and Γ. They were interpolated to 4×4×4 wavevectors, with the long-ranged forces of the Born charges. A mode's diffusivity sums its couplings to the others by the heat flux, and we gave that sum's delta function a Gaussian's standard deviation of 1.1 meV, which is four spacings of the lower half of the modes. The modes have Bose–Einstein statistics, and the structure is frozen at every temperature. Anharmonicity, the long free paths of sound waves, any electrons' heat and a film's interfaces are left out.", "known_error": "It usually reads low, and it failed its check on films. For about 55 bulk oxide glasses at room temperature, it gave a median 0.8 of the measured value, and 0.65 to 1.1 for eight in ten. About a quarter of those were measured as diffusivities, which we multiplied by our own heat capacities. For 19 oxide and nitride films the median was 0.8 too, but that range was 0.5 to 1.6, and it predicted the changes between one laboratory's films no better than assuming none. In–Zn and In–Ga–Zn oxides read 0.45 to 0.75, and no oxide of Hf or Zr could be checked. Other temperatures are nearly unchecked, and the cold values can be much lower still, as Si₃N₄'s was at 100 K.", "at_300_k_w_per_m_k": 1.0, "along_x_y_and_z_at_300_k_w_per_m_k": [0.939, 0.983, 1.09], "by_temperature_w_per_m_k": {"100 K": 0.508, "150 K": 0.706, "200 K": 0.844, "250 K": 0.939, "300 K": 1.0, "400 K": 1.09, "500 K": 1.13, "600 K": 1.16}}, "dielectric_response": {"method": "Perturbation theory in r²SCAN+rVV10 by our DFT code, on a shifted 2×2×2 mesh, with the ions' part from the harmonic modes at Γ. One soft mode can dominate that part in a cell.", "known_error": "These weren't themselves checked against measurements. In 356 oxide cells both constants were a median 2% above those of a method in VASP, whose static constant erred by about 25% against measured oxides. That one was 1.6 to 1.8 times too high for five of nine films with much La or Zr, and only 0.4 to 0.6 of the four highest measured constants, those of Nb₂O₅, SrTa₂O₆, LaLuO₃ and a bismuth borate.", "electronic_dielectric_constant": 4.58, "static_dielectric_constant": 22.2, "mean_born_charges_e": {"O": -2.5, "Zn": 2.25, "Zr": 5.15}}, "run_times": ["r²SCAN+rVV10 relaxation, perturbation theory with a field and Allen–Feldman sums in our DFT code (100 atoms): 611 s on 16 vCPUs (AMD EPYC)."]}